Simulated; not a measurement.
{"title": "On β-ZrF₄(-111), one Zr atom takes 2 CH₃ in exchange for the surface's halide", "sort": "ligand exchange", "process": "A model of a step in thermal atomic layer etching. Materials and reagents are varied systematically, so this pair needn't be a known or workable etch.", "surface": "β-ZrF₄(-111). The reacting atom is one of the top Zr atoms, chosen for its low coordination. It starts with 6 F as neighbours, of which 1 F is terminal.", "notation": "Each energy is that of its equation's right side less the left, so it's negative where energy is released. What isn't in square brackets is a gas.", "series": [{"series": "On fluorides and fluorinated surfaces, a metal atom takes 2 CH₃ in exchange for the surface's halide", "what_changes": "the surface", "here": "β-ZrF₄(-111)"}, {"series": "On surfaces of ZrF₄, a metal atom takes 2 CH₃ in exchange for the surface's halide", "what_changes": "the face or the site", "here": "β-ZrF₄(-111)"}, {"series": "On β-ZrF₄(-111), one Zr atom takes 2 of an anionic ligand in exchange for the surface's halide", "what_changes": "the ligand", "here": "CH₃"}, {"series": "On β-ZrF₄(-111), one Zr atom takes one CH₃ after another", "what_changes": "their number", "here": 2}], "method": {"slab": "The slab was cut from the crystal, at r²SCAN+rVV10's lattice, as a stoichiometric and nonpolar one whose ending the learned potential PET-MAD chose. Both its sides were relaxed in r²SCAN+rVV10 before its lowest atoms were held. For this record DFT relaxed all but the 40 held atoms of the slab's 135 (Zr₂₇F₁₀₈), in a periodic cell of 12.59 by 15.35 Å at 112° (1.80 nm²) that is 30 Å high.", "dft": "Plane-wave PAW DFT in our DFT code, with a cutoff of 570 eV (around which the plane waves fade out), the Γ point alone, Gaussian smearing of 0.02 eV and a dipole correction. Each gas is one molecule in a box, at the same cutoff. Structures were converged on r²SCAN+rVV10's own forces, to 0.03 eV/Å unless a doubt says otherwise, by our optimiser, in which a learned potential only chooses the next point. Each energy is then a single point with a search for lower electronic states, magnetic ones included. The values in HSE06-D3(BJ), rev-vdW-DF2, RPBE and ωB97M-V are such single points on r²SCAN+rVV10's structures, and not those methods' own minima or saddles. RPBE has no dispersion term, so can put a state that dispersion binds, as it does a large adsorbed molecule, far too high.", "search": "Each changed surface was searched with the potential PET-MAD-S 1.6, learned from r²SCAN without spin, with D3(BJ) added, in 144 to 480 relaxations from random starts, short hot dynamics, ligands placed anew and hops of anions. Only forms in which every ligand is whole and bonded to the reacting atom, and no other metal atom has moved by over 1.6 Å, were counted. Those counts include a deeper search, from new starts and with more moves of anions, for the surface with 2 CH₃ on its Zr atom and 2 F fewer and the surface without its Zr atom and 4 F. The vacancy was also searched without the limit on moves, which gained 0.1 eV at most. Molecules' shapes and spins were searched with the learned potential OrbMol-v2. DFT relaxed the lowest one or few of each, and its own lowest is given. A lower form may exist.", "crystal": "The bulk crystal is ZrF₄ in the space group C2/c, relaxed in r²SCAN+rVV10, with a 3×3×4 mesh of k-points."}, "known_errors": ["This sort missed our check against the temperatures at which chlorosilanes and TiCl₄ begin to etch fluoride powders, which tests only an order. Over 17 cases, the energy of an atom's whole removal from one flat face in r²SCAN+rVV10 put 28 of 38 like pairs (74%) in the measured order, where the mark was 75% and chance gives 50%. Those cases rest on seven slabs, and no other ligand or sort of surface was tested.", "A search with twice the effort and another seed led DFT to a form of one of the changed surfaces over 0.1 eV lower in 11 of 46 repeated cases (by up to 1.33 eV). Those repeats were made without any deeper search. On halides, slabs with 1.5 to 2.1 times the atoms changed 12 cases' energies by 0.076 eV on average (2.1% of their mean size), and by at most 0.22. VASP, on the same structures and where it found the same total moments, changed 26 cases' energies by 0.035 eV on average (1.3% of their mean size), and by at most 0.18. A finer k-mesh changed 24 cases' energies by 0.007 eV on average (0.2% of their mean size), and by at most 0.08.", "With two or more ligands on the atom, one search alone can miss a far lower form. ", "Molecules and crystals passed our check of the changes between like cases, against measured or tabulated enthalpies, which include the vibrations that these energies lack. r²SCAN+rVV10's mean errors, with their shares of the enthalpies' mean size, were 0.17 eV (5%) for 19 sublimations of halides, 0.10 eV (9%) for 13 gaseous dimers and adducts, 0.31 eV (33%) for 9 gas reactions that each exchange two to four F for Cl (half of it from InF₃ alone) and 0.33 eV (35%) for 4 reactions that form gaseous acetylacetonates. In the first two groups its values mostly lie above the enthalpies. On r²SCAN+rVV10's structures the four shares were 4, 8, 50 and 52% in HSE06-D3(BJ); 11, 10, 39 and 46% in rev-vdW-DF2; 43, 42, 41 and 53% in RPBE; 4, 5, 35 and 24% in ωB97M-V.", "Energies are electronic ones, extrapolated to no smearing, with no zero-point, thermal or entropy terms and no spin–orbit coupling. They hold for this slab and coverage, and the slab's size wasn't varied for this case.", "These are differences between minima. No barrier was calculated, nor any decomposition of the ligands, and each gas is the one written molecule, though some would condense or form larger ones."], "values": [{"quantity": "energy to take up the last ligand from its acid", "definition": "[the surface with 1 CH₃ on its Zr atom and 1 F fewer] + CH₄ → [the surface with 2 CH₃ on its Zr atom and 2 F fewer] + HF", "eV": {"r²SCAN+rVV10": 2.94, "HSE06-D3(BJ)": 2.65, "rev-vdW-DF2": 2.83, "RPBE": 2.86, "ωB97M-V": 2.93}, "agreement": "The 4 methods with dispersion agree on the sign, and span 0.29 eV, or 10% of r²SCAN+rVV10's value. RPBE, without dispersion, has the same sign as r²SCAN+rVV10."}, {"quantity": "energy for the atom to leave with its ligands", "definition": "[the surface with 2 CH₃ on its Zr atom and 2 F fewer] → [the surface without its Zr atom and 4 F] + ZrF₂(CH₃)₂", "eV": {"r²SCAN+rVV10": 2.17, "HSE06-D3(BJ)": 2.01, "rev-vdW-DF2": 1.5, "RPBE": -0.13, "ωB97M-V": 2.13}, "agreement": "The 4 methods with dispersion agree on the sign, and span 0.67 eV, or 31% of r²SCAN+rVV10's value. RPBE, without dispersion, has the opposite sign to r²SCAN+rVV10."}, {"quantity": "energy for the atom to leave as its plain halide", "definition": "[the starting surface] → [the surface without its Zr atom and 4 F] + ZrF₄", "eV": {"r²SCAN+rVV10": 2.75, "HSE06-D3(BJ)": 2.41, "rev-vdW-DF2": 2.02, "RPBE": 0.52, "ωB97M-V": 2.74}, "agreement": "The 4 methods with dispersion agree on the sign, and span 0.73 eV, or 27% of r²SCAN+rVV10's value. RPBE, without dispersion, has the same sign as r²SCAN+rVV10."}, {"quantity": "energy of the whole removal from this site", "definition": "[the starting surface] + 2 CH₄ → [the surface without its Zr atom and 4 F] + ZrF₂(CH₃)₂ + 2 HF", "eV": {"r²SCAN+rVV10": 7.62, "HSE06-D3(BJ)": 7.04, "rev-vdW-DF2": 6.79, "RPBE": 5.27, "ωB97M-V": 7.51}, "agreement": "The 4 methods with dispersion agree on the sign, and span 0.83 eV, or 11% of r²SCAN+rVV10's value. RPBE, without dispersion, has the same sign as r²SCAN+rVV10."}, {"quantity": "energy of the whole removal from the bulk crystal", "definition": "[one Zr atom's share of the bulk crystal] + 2 CH₄ → ZrF₂(CH₃)₂ + 2 HF", "eV": {"r²SCAN+rVV10": 7.46, "HSE06-D3(BJ)": 6.91, "rev-vdW-DF2": 6.66, "RPBE": 5.12, "ωB97M-V": 7.38}, "agreement": "The 4 methods with dispersion agree on the sign, and span 0.80 eV, or 11% of r²SCAN+rVV10's value. RPBE, without dispersion, has the same sign as r²SCAN+rVV10."}, {"quantity": "energy to take up the last ligand from another reagent", "definition": "[the surface with 1 CH₃ on its Zr atom and 1 F fewer] + Al(CH₃)₃ → [the surface with 2 CH₃ on its Zr atom and 2 F fewer] + AlF(CH₃)₂", "eV": {"r²SCAN+rVV10": 0.77, "HSE06-D3(BJ)": 0.61, "rev-vdW-DF2": 0.73, "RPBE": 0.8, "ωB97M-V": 0.82}, "agreement": "The 4 methods with dispersion agree on the sign, and span 0.21 eV, or 27% of r²SCAN+rVV10's value. RPBE, without dispersion, has the same sign as r²SCAN+rVV10."}, {"quantity": "energy of the whole removal from this site by that reagent", "definition": "[the starting surface] + 2 Al(CH₃)₃ → [the surface without its Zr atom and 4 F] + ZrF₂(CH₃)₂ + 2 AlF(CH₃)₂", "eV": {"r²SCAN+rVV10": 3.28, "HSE06-D3(BJ)": 2.96, "rev-vdW-DF2": 2.59, "RPBE": 1.15, "ωB97M-V": 3.28}, "agreement": "The 4 methods with dispersion agree on the sign, and span 0.69 eV, or 21% of r²SCAN+rVV10's value. RPBE, without dispersion, has the same sign as r²SCAN+rVV10."}], "notes": ["In the search for the surface with 1 CH₃ on its Zr atom and 1 F fewer, the learned potential met a form 0.17 eV below its own lowest, in which a ligand broke up or bonded to another atom than a metal's, and which DFT didn't calculate. That potential is unreliable where electrons pass to such a metal: it put a hydride on ZrF₄ 2.2 eV lower with its H moved to an F, which in r²SCAN+rVV10 is 2.7 eV higher.", "In the search for the surface with 2 CH₃ on its Zr atom and 2 F fewer, the learned potential met a form 3.16 eV below its own lowest, in which a ligand broke up or bonded to another atom than a metal's, and which DFT didn't calculate. That potential is unreliable where electrons pass to such a metal: it put a hydride on ZrF₄ 2.2 eV lower with its H moved to an F, which in r²SCAN+rVV10 is 2.7 eV higher.", "With 2 CH₃, a form with a ligand on a neighbouring atom may lie lower."], "states": {"about": "All of these are r²SCAN+rVV10's, unless a key names another method. An atom's number is its place in the cell, and a bonded neighbour is any atom within about 1.3 times the sum of the covalent radii. A slab's gap and edges are those of the whole thin slab at its k-points, surface states and underside included, so they aren't the material's own. Where a molecule has no bound empty level, its LUMO is a state of its box. The dipole is the whole cell's, and is positive where its positive end is on top. Numbers differ from state to state. Positions are those of the reacting atom, its ligands and their bonded neighbours, or of the atoms around a vacancy, with the vacuum along +z.", "each": [{"state": "the starting surface", "formula": "Zr₂₇F₁₀₈", "bonded_neighbours_Å": {"Zr17": "F112 1.88, F49 1.99, F70 2.06, F61 2.09, F73 2.10, F77 2.11"}, "bonds_that_tie_it_to_the_surface_Å": {"Zr17": [1.99, 2.06, 2.09, 2.1, 2.11]}, "bader_charges_e": {"Zr17": 2.89}, "gap_eV": {"r²SCAN+rVV10": 5.53, "HSE06-D3(BJ)": 7.02}, "band_edges_from_the_vacuum_eV": {"r²SCAN+rVV10": {"highest_filled": -10.1, "lowest_empty": -4.57}, "HSE06-D3(BJ)": {"highest_filled": -11.23, "lowest_empty": -4.21}}, "dipole_e_Å": 0.5, "positions_Å": "Zr17 1.14 2.70 14.74; F49 -0.49 1.56 14.67; F61 -0.09 4.36 14.44; F70 2.49 1.14 14.52; F73 2.74 4.02 14.41; F77 0.91 2.79 12.64; F112 1.22 2.90 16.60"}, {"state": "the surface with 1 CH₃ on its Zr atom and 1 F fewer", "formula": "Zr₂₇CH₃F₁₀₇", "other_starts_relaxed_by_dft_lie_higher_by_eV": [0.42, 0.42, 0.56], "bonded_neighbours_Å": {"Zr17": "F49 1.98, F70 2.06, F73 2.10, F61 2.14, F77 2.16, C135 2.18"}, "bonds_that_tie_it_to_the_surface_Å": {"Zr17": [1.98, 2.06, 2.1, 2.14, 2.16]}, "ligands'_bonds_to_metal_atoms_Å": ["CH₃: C135–Zr17 2.18"], "rise_from_its_starting_place_Å": -0.04, "bader_charges_e": {"Zr17": 2.73, "C135": -0.53, "sum over the ligands": -0.46}, "gap_eV": {"r²SCAN+rVV10": 3.2, "HSE06-D3(BJ)": 4.27}, "dipole_e_Å": 0.74}, {"state": "the surface with 2 CH₃ on its Zr atom and 2 F fewer", "formula": "Zr₂₇C₂H₆F₁₀₆", "other_starts_relaxed_by_dft_lie_higher_by_eV": [0.02, 0.16, 0.17], "bonded_neighbours_Å": {"Zr17": "F61 2.13, F73 2.15, F77 2.15, F70 2.23, C138 2.18, C134 2.20"}, "bonds_that_tie_it_to_the_surface_Å": {"Zr17": [2.13, 2.15, 2.15, 2.23]}, "ligands'_bonds_to_metal_atoms_Å": ["CH₃: C134–Zr17 2.20", "CH₃: C138–Zr17 2.18"], "rise_from_its_starting_place_Å": 0.13, "bader_charges_e": {"Zr17": 2.52, "C134": -0.46, "C138": -0.52, "sum over the ligands": -0.91}, "gap_eV": {"r²SCAN+rVV10": 2.53, "HSE06-D3(BJ)": 3.54}, "band_edges_from_the_vacuum_eV": {"r²SCAN+rVV10": {"highest_filled": -6.92, "lowest_empty": -4.4}, "HSE06-D3(BJ)": {"highest_filled": -7.57, "lowest_empty": -4.03}}, "dipole_e_Å": 0.65, "positions_Å": "Zr17 1.33 2.95 14.87; F61 -0.28 4.26 14.39; F70 2.74 1.24 14.60; F73 3.19 3.96 14.51; F77 0.85 2.74 12.78; C134 1.32 4.31 16.60; H135 2.16 4.06 17.25; H136 1.42 5.36 16.32; H137 0.39 4.19 17.17; C138 0.40 1.47 16.18; H139 0.18 0.53 15.66; H140 1.09 1.23 16.99; H141 -0.52 1.87 16.62"}, {"state": "CH₄", "formula": "CH₄", "bonded_neighbours_Å": {"H1": "C2 1.09"}, "bader_charges_e": {"H1": -0.01, "C2": 0.02}}, {"state": "HF", "formula": "HF", "bonded_neighbours_Å": {"H1": "F2 0.92"}, "bader_charges_e": {"H1": 0.72, "F2": -0.72}}, {"state": "the surface without its Zr atom and 4 F", "formula": "Zr₂₆F₁₀₄", "other_starts_relaxed_by_dft_lie_higher_by_eV": [0.15, 0.15, 0.18, 0.33], "bonded_neighbours_Å": {"F58": "Zr11 1.89", "F73": "Zr9 2.07, Zr12 2.27", "F67": "Zr14 1.88", "F107": "Zr10 1.88", "Zr11": "F58 1.89, F71 2.02, F105 2.02, F70 2.05, F44 2.08, F59 2.09", "Zr10": "F107 1.88, F55 2.07, F75 2.08, F56 2.09, F57 2.11, F52 2.13, F110 2.28", "Zr5": "F113 1.87, F95 1.99, F102 2.05, F40 2.07, F38 2.07, F94 2.14", "Zr12": "8 F at 2.07 to 2.27"}, "gap_eV": {"r²SCAN+rVV10": 5.57, "HSE06-D3(BJ)": 7.06}, "dipole_e_Å": 0.59, "positions_Å": "Zr5 -2.68 0.66 13.76; Zr10 4.08 5.87 13.94; Zr11 -1.80 5.21 13.11; Zr12 3.36 3.15 10.77; F58 -1.34 3.99 14.48; F67 3.82 1.12 14.95; F73 1.38 3.25 11.87; F107 3.25 5.22 15.50"}, {"state": "ZrF₂(CH₃)₂", "formula": "ZrC₂H₆F₂", "bonded_neighbours_Å": {"Zr1": "F3 1.91, F2 1.91, C4 2.21, C8 2.21"}, "bader_charges_e": {"Zr1": 2.47, "F2": -0.7, "F3": -0.7, "C4": -0.53, "C8": -0.53}, "homo_lumo_gap_eV": {"r²SCAN+rVV10": 4.85, "HSE06-D3(BJ)": 5.86}, "positions_Å": "Zr1 8.33 8.70 8.25; F2 7.22 9.67 7.05; F3 9.02 9.70 9.71; C4 10.02 7.83 7.11; H5 10.71 8.59 6.74; H6 10.60 7.15 7.75; H7 9.66 7.26 6.25; C8 7.19 6.97 9.04; H9 7.81 6.39 9.74; H10 6.28 7.27 9.57; H11 6.90 6.30 8.23"}, {"state": "ZrF₄", "formula": "ZrF₄", "bonded_neighbours_Å": {"Zr1": "F5 1.90, F3 1.90, F2 1.90, F4 1.90"}, "bader_charges_e": {"Zr1": 2.75, "F5": -0.69}}, {"state": "Al(CH₃)₃", "formula": "AlC₃H₉", "bonded_neighbours_Å": {"Al1": "C2 1.95, C10 1.95, C6 1.95"}, "bader_charges_e": {"Al1": 2.35, "C10": -0.75}}, {"state": "AlF(CH₃)₂", "formula": "AlC₂H₆F", "bonded_neighbours_Å": {"Al1": "F2 1.66, C3 1.94, C7 1.94"}, "bader_charges_e": {"Al1": 2.41, "F2": -0.89, "C7": -0.77}}]}, "run_times": ["r²SCAN+rVV10 relaxation in our DFT code, with the learned potential PET-MAD choosing the steps, 19 runs (130 to 141 atoms): 48 to 278 s each on 16 vCPUs (AMD EPYC, Intel Xeon).", "r²SCAN+rVV10 single point in our DFT code, with a search for lower electronic states, 19 runs (130 to 141 atoms): 89 to 542 s each on 16 vCPUs (AMD EPYC, Intel Xeon).", "search for low forms with the learned potential PET-MAD and D3(BJ), 7 runs (130 to 141 atoms): 1,819 to 3,740 s each on 16 vCPUs (AMD EPYC, Intel Xeon).", "search for low forms with the learned potential PET-MAD and D3(BJ) (135 atoms): 2,997 s on 32 vCPUs (AMD EPYC).", "rev-vdW-DF2 single point in our DFT code, with a search for lower electronic states, 5 runs (130 to 141 atoms): 48 to 290 s each on 16 vCPUs (AMD EPYC, Intel Xeon).", "RPBE single point in our DFT code, with a search for lower electronic states, 5 runs (130 to 141 atoms): 39 to 180 s each on 16 vCPUs (AMD EPYC, Intel Xeon).", "HSE06-D3(BJ) single point in our DFT code, with a search for lower electronic states, 3 runs (130 to 135 atoms): 20 to 23 s each on one H200.", "ωB97M-V single point in our DFT code, with a search for lower electronic states (135 atoms): 58 s on one H100.", "HSE06-D3(BJ) single point in our DFT code, with a search for lower electronic states, 2 runs (138 to 141 atoms): 593 to 1,806 s each on 16 vCPUs (AMD EPYC, AMD EPYC 9755).", "a run of our DFT code that needed more memory, 2 runs (138 to 141 atoms): 960 to 2,248 s each on 16 vCPUs (AMD EPYC, AMD EPYC 9755).", "ωB97M-V single point in our DFT code, with a search for lower electronic states, 2 runs (138 to 141 atoms): 2,432 to 2,990 s each on 32 vCPUs (AMD EPYC 9755).", "search for a molecule's low forms with the learned potential OrbMol-v2, 6 runs (2 to 13 atoms): 12 to 21 s each on 8 vCPUs (AMD EPYC, Intel Xeon).", "r²SCAN+rVV10 relaxation of a molecule in our DFT code, with the learned potential OrbMol-v2 choosing the steps, 6 runs (2 to 13 atoms): 12 to 46 s each on 16 vCPUs (AMD EPYC).", "r²SCAN+rVV10 single point of a molecule in our DFT code, with a search for lower electronic states, 6 runs (2 to 13 atoms): 32 to 101 s each on 8 vCPUs (AMD EPYC).", "rev-vdW-DF2 single point of a molecule in our DFT code, with a search for lower electronic states, 6 runs (2 to 13 atoms): 18 to 47 s each on 8 vCPUs (AMD EPYC).", "RPBE single point of a molecule in our DFT code, with a search for lower electronic states, 6 runs (2 to 13 atoms): 9 to 28 s each on 8 vCPUs (AMD EPYC).", "HSE06-D3(BJ) single point of a molecule in our DFT code, with a search for lower electronic states, 4 runs (2 to 13 atoms): 19 to 41 s each on 8 vCPUs (AMD EPYC).", "ωB97M-V single point of a molecule in our DFT code, with a search for lower electronic states, 2 runs (2 to 5 atoms): 66 to 72 s each on 8 vCPUs (AMD EPYC).", "ωB97M-V single point in our DFT code, with a search for lower electronic states, 2 runs (130 atoms): 57 to 63 s each on one H200.", "HSE06-D3(BJ) single point of a molecule in our DFT code, with a search for lower electronic states, 2 runs (5 to 11 atoms): 12 to 14 s each on one H200.", "ωB97M-V single point of a molecule in our DFT code, with a search for lower electronic states (11 atoms): 16 s on one H100.", "ωB97M-V single point of a molecule in our DFT code, with a search for lower electronic states, 3 runs (5 to 13 atoms): 14 to 19 s each on one H200.", "a run of our DFT code that needed more memory, 2 runs (10 to 13 atoms): 31 to 49 s each on 8 vCPUs (AMD EPYC).", "r²SCAN+rVV10 single point of the bulk crystal in our DFT code, with a search for lower electronic states (30 atoms): 18 s on 16 vCPUs (AMD EPYC).", "rev-vdW-DF2 single point of the bulk crystal in our DFT code, with a search for lower electronic states (30 atoms): 11 s on 16 vCPUs (AMD EPYC).", "RPBE single point of the bulk crystal in our DFT code, with a search for lower electronic states (30 atoms): 10 s on 16 vCPUs (AMD EPYC).", "HSE06-D3(BJ) single point of the bulk crystal in our DFT code, with a search for lower electronic states (30 atoms): 23 s on one H200.", "ωB97M-V single point of the bulk crystal in our DFT code, with a search for lower electronic states (30 atoms): 36 s on one H200."]}